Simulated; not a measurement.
{"formula": "FeWO4", "space_group": "P2/c", "property": "relaxed structure and ground state", "method": {"name": "AM05", "program": "VASP 6.6.1", "in_general": "The crystal is relaxed with density functional theory in VASP, a plane-wave PAW code, using AM05, a GGA functional, with spin. DFT starts from a learned potential's guess (PET-MAD or PET-OMat) where that lies near the starting structure, and from the starting structure too where the guess goes far. A few collinear magnetic orders are tried wherever a moment survives, and the relaxation keeps the starting symmetry unless such an order lowers it. All this is at 0 K, for perfectly ordered crystals, without zero-point energy, spin–orbit coupling, a Hubbard U or long-range dispersion forces. VASP gives the energies, forces and stresses, and our own optimiser moves the atoms and the cell, with the stress corrected for the finite cutoff.", "caveats": ["The ground state's runs didn't search the filling of the open d or f shell, so a state of lower energy, perhaps with a gap, may have been missed."]}, "values": {"volume_Å3_per_atom": 10.79, "density_g_per_cm3": 7.79, "band_gap_eV": 0.0, "magnetic_order": "antiferromagnetic", "net_spin_moment_μB_per_formula_unit": 0.0, "largest_atomic_spin_moment_μB": 3.25}, "structure": {"cell": {"a": 4.657, "b": 5.655, "c": 4.916, "beta": 89.39}, "sites": [["Fe", "2e", 0, 0.1471, 0.25], ["W", "2f", 0.5, 0.672, 0.25], ["O", "4g", 0.2424, 0.1279, 0.5988], ["O", "4g", 0.2795, 0.3868, 0.0751]], "relaxed_in": "AM05", "starting_structure": "a measured one from the Crystallography Open Database", "before_relaxation": {"space_group": "P2/c", "cell": {"a": 4.73, "b": 5.703, "c": 4.952, "beta": 90}, "sites": [["Fe", "2e", 0, 0.1744, 0.25], ["W", "2f", 0.5, 0.6799, 0.25], ["O", "4g", 0.2462, 0.1256, 0.6096], ["O", "4g", 0.2841, 0.395, 0.066]]}}, "measured": ["Measured at an unlisted temperature: a = 4.730 Å, b = 5.703 Å, c = 4.952 Å and β = 90.00° (Zeitschrift für Kristallographie 124, 192, 1967; COD 9008124). The relaxed volume is 3.1% smaller. In the measured cell, the relaxed fractional coordinates put every atom within 0.16 Å of its measured place."], "notes_on_the_results": {"notes": ["Relaxed FeWO₄: space group P2/c, 12 atoms in the primitive cell, 10.79 Å³ per atom, 7.79 g/cm³", "Neighbours: Fe has 6 O (4 at 2.06 and 2 at 2.07 Å) [FeO₆ octahedron, angles 82 to 98°]. W has 6 O (2 at 1.81, 2 at 1.92 and 2 at 2.10 Å) [WO₆ octahedron, uneven bonds, angles 78 to 103°]. O1 has 1 W at 1.81 Å and 2 Fe at 2.06 and 2.07 Å. O2 has 2 W at 1.92 and 2.10 Å and 1 Fe at 2.06 Å. The shortest Fe–Fe distance is 2.97 Å, W–W 3.13 Å and Fe–W 3.52 Å.", "Elemental O couldn't be calculated in AM05, so there is no formation energy.", "Magnetism: antiferromagnetic, with no net moment. Spins are parallel out to 2.97 Å, and opposed in all of the Fe–Fe pairs at 4.66 Å and in none at 4.69 Å. The spins form alternating (100) layers, 4.7 Å apart. The moments within atomic spheres, whose radii are about 0.4 of each atom's shortest bond and so grow with it, are Fe ±3.25, O1 ±0.06 μB.", "This is the lowest state found from 14 collinear starts. On the structure relaxed from parallel spins, rougher runs with fewer k-points give the states these energies in meV per Fe, by the share of Fe–Fe pairs that are opposed: this order (none at 3.00 Å, half at 4.65 Å and all at 5.52 Å), −7.1; none at 3.00 Å, all at 4.65 Å and all at 5.52 Å, −1.2; parallel, 0; none at 3.00 Å, half at 4.65 Å and none at 5.52 Å, +1.2; all at 3.00 Å, none at 4.65 Å and all at 5.52 Å, +112. With each relaxed and with the full k-points, this state lies 8.7 meV per Fe below parallel spins. The list leaves out further states, from +16.8 up.", "Band gap (AM05): none, so it is a metal. The density of states at the Fermi level, averaged over about 0.1 eV, is 0.41 per eV per atom."]}, "run_times": {"this_calculation": ["VASP, AM05 single point, 10 runs (12 atoms): from 65 s (36 k-points, spin-polarised, light settings) to 18 min (96 k-points, spin-polarised, light settings) on 16 vCPUs, summing to 53 min.", "VASP, AM05 single point, 13 runs (spin-polarised): from 1.8 min (24 atoms, 60 k-points, light settings) to 40 min (48 atoms, 32 k-points, light settings) on 32 vCPUs, summing to 1.7 h.", "The learned potential PET-OMat, finite-difference Hessian to precondition DFT's relaxation, 5 runs: from 8 s (12 atoms) to 12 s (24 atoms) on 4 vCPUs (AMD EPYC), summing to 52 s.", "VASP, AM05 relaxation, 3 runs (12 atoms): from 4.4 min (160 k-points, 3 steps) to 19 min (144 k-points, 10 steps) on 16 vCPUs (AMD EPYC), summing to 35 min.", "VASP, AM05 relaxation, 2 runs (24 atoms, spin-polarised): 12 min (72 k-points, 4 steps) and 29 min (90 k-points, 7 steps) on 32 vCPUs.", "VASP, AM05 single point with band energies (24 atoms, 180 k-points, bands at 162 k-points, spin-polarised): 36 min on 32 vCPUs (AMD EPYC).", "Together these used 118 vCPU-hours."]}}